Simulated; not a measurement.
{"property": "adsorption energy", "adsorbate": "SiH2I2", "adsorbate_name": "diiodosilane", "adsorbate_formula": "H2I2Si", "surface": "Mo(110), with half a layer of O in threefold hollows (2×1)", "series": ["Adsorption of the disubstituted silanes, SiH2X2, on Mo(110), with half a layer of O in threefold hollows (2×1), changing the group X", "Adsorption of SiH2I2 on metals with adsorbed O, changing the metal, with its usual cover of O", "Adsorption of SiH2I2 on the metals, nitrides and oxides that meet in selective deposition, changing the surface"], "definition": "The energy of the slab with one adsorbate, less those of the relaxed clean slab and the free adsorbate, so that a negative one means binding. It has no zero-point, thermal or spin–orbit term.", "method": "Plane-wave PAW DFT, with a dipole correction and Gaussian smearing of 0.2 eV, extrapolated to none. r²SCAN+rVV10 relaxed the slabs at a cutoff of 570 eV with a Γ-centred 3×3 mesh. rev-vdW-DF2 and vdW-DF2 each relaxed the lowest structure and its references again, with no search of its own (so a looser form may be lower in it) and with the slab scaled to its own lattice, at 510 eV (570 for vdW-DF2). The free adsorbate is in a box, at Γ with 0.01 eV of smearing. The DFT code's cutoffs are the middle of a smooth edge, and its single points have its search for lower electronic states. The slab's runs have no spin.", "slab": "The slab was cut from the bulk crystal, with 4 atomic layers. The lowest 2 are held at the bulk's places. Its cell has 64 Mo and 8 O, and one adsorbate on one side, which is 0.89 per nm².", "search": "The learned potential PET-MAD with D3 and another learned potential proposed poses from 208 starts and 48 further moves. DFT took a few steps in 11 trials, and went on to relax 5. The search was for the whole molecule, and didn't look for its reactions, whose products may lie much lower. Starts were put in contact, so a barrier may lie between the gas and a structure here.", "known_errors": "This sort of face wasn't checked against measurements. On others r²SCAN+rVV10 mostly bound small adsorbates too strongly, with mean errors of 23% for atoms, radicals and CO on bare metals, 31% for other molecules there and 41% on bare conducting compounds. Against the RPA on its own structures, on Cu, Ru, Mo and TiN, r²SCAN+rVV10 bound molecules more strongly by 0.42 eV on average (44%, in 38 cases), and atoms and radicals by 0.45 eV (12%, in 17). rev-vdW-DF2 did so by 21% and 13%. In 70 random cases, two searches that were at least as thorough as this one differed by over 0.05 eV in five (by up to 1.2 eV, or about 50%), and in a sixth only one of them found a minimum with the molecule whole. So a lower structure is missed in a few per cent or more. In 25 cases, 1.3 to 2 times the area moved the energy by 0.02 eV on average (1%), and 0.19 at most. On ten metallic faces two more held layers moved CO's and O's energies by 0.06 eV on average (2%), and by 0.13 at most.", "notes": ["The pattern of O is borrowed from W(110)."], "adsorption_energy_eV": {"r²SCAN+rVV10": -0.9, "rev-vdW-DF2": -0.78, "vdW-DF2": -0.6}, "agreement": "The 3 functionals agree on the sign. They span 0.30 eV, or 33% of r²SCAN+rVV10's value.", "lower_product_from_another_start": {"about": "So in r²SCAN+rVV10 the whole adsorbate is at best metastable. The barrier to this wasn't calculated and may be high, and other products may lie lower.", "binding": "It is split into SiH2 (bonded to the surface's O) and 2 × I (bonded to the surface's Mo). Within the adsorbate 2 I–Si bonds opened.", "energy_from_the_same_zero_eV": {"r²SCAN+rVV10": -3.15, "rev-vdW-DF2": -2.79, "vdW-DF2": -2.13}}, "log10_of_the_desorption_rate_per_s": {"about": "Only an estimate, which takes the binding energy for the barrier. Its prefactor of 1e16 per second is assumed, and could be off by two or three powers of ten. Each 0.1 eV of error in the energy is about another, and r²SCAN+rVV10 mostly binds too strongly, so the true rate is probably higher, and may lie outside the range. A reaction may come first.", "150 °C": {"r²SCAN+rVV10": 5, "range_over_the_functionals": [5, 9]}, "300 °C": {"r²SCAN+rVV10": 8, "range_over_the_functionals": [8, 11]}}, "in_r²SCAN+rVV10": {"geometry": {"about": "A bond here is a distance within 0.4 Å of the sum of two covalent radii, or 0.3 Å with H.", "binding": "1 of its I is bonded to 1 Mo of the surface.", "bonds_to_the_surface": {"adsorbate I (which had bonds to 1 Si) to surface Mo (which had 1 O among its neighbours)": {"ang": [3.11], "bond_index_ICOBI": [0.2]}}, "height_of_its_lowest_I_over_the_outermost_O_ang": 1.89, "its_most_changed_bonds_free_and_adsorbed_ang": {"I–Si": [[2.435, 2.48], [2.435, 2.445]], "Si–H": [[1.475, 1.471], [1.475, 1.477]]}, "largest_move_in_the_slab_but_for_H_ang": {"Mo": 0.1}, "shortest_distance_to_its_periodic_images_ang": 6.9}, "parts_of_the_energy_eV": {"straining_the_slab": 0.09, "straining_the_adsorbate": 0.02, "joining_the_two_in_those_shapes": -1.01}, "rVV10's_term_within_the_whole_eV": -0.58, "bader_charges_e": {"net_on_the_adsorbate's_atoms": 0.15, "at_its_closest_bonds_before_and_after": {"adsorbate I (which had bonds to 1 Si)": [-0.59, -0.48], "surface Mo (which had 1 O among its neighbours)": [0.37, 0.4]}}, "dipole_of_the_free_adsorbate_debye": 0.78, "work_function_clean_and_covered_eV": [5.17, 4.23], "d_band_centre_of_the_clean_site_from_the_fermi_level_eV": {"Mo": -0.37}, "vibrations": {"about": "Harmonic and unscaled. The slab is fixed but for atoms bonded to the adsorbate (unless 6.5 or more times as heavy as their partner), so some modes are partly the slab's. The zero-point change is with all of it fixed. The adsorbed list has only modes with over 12% of their kinetic energy on the adsorbate, so it may lack the I–Mo stretching against the surface, in which mostly the slab's lighter atom moves. Modes against the surface are rough, and those under 100 cm⁻¹ aren't listed.", "free_per_cm": [2261, 2242, 929, 792, 664, 497, 395, 326], "adsorbed_per_cm": [2292, 2244, 896, 732, 630, 474, 363, 309, 104], "change_of_zero_point_energy_on_adsorption_eV": 0.01}, "other_relaxed_structures": [{"binding": "1 of its I is bonded to 1 Mo of the surface.", "closest_bonds": ["adsorbate I (which had bonds to 1 Si) to surface Mo (which had 1 O among its neighbours), 3.23 Å"], "energy_from_the_same_zero_eV": -0.87}], "structure": {"about": "In Å, from the slab's nearest atom, with z along the outward normal.", "cell_ang": [[10.891, 0.0, 0.0], [-3.63, 10.268, 0.0], [0.0, 0.0, 29.0]], "adsorbate": ["Si -0.97 -1.58 2.88", "H -1.03 -1.78 4.34", "H 0.32 -1.06 2.40", "I -2.80 -0.10 2.23", "I -1.34 -3.83 1.89"], "nearest_atoms_of_the_slab": ["O 0.00 0.00 0.00", "O 0.96 -2.52 0.02", "Mo -0.54 -3.42 -1.08", "O -3.68 -5.16 0.00", "O -5.47 0.01 0.01", "Mo -3.14 -3.51 -1.12", "Mo -4.03 -0.94 -1.11", "Mo 1.42 -0.93 -1.13", "Mo -1.44 -0.82 -1.20", "O -4.57 -2.57 0.00", "Mo -2.23 -6.08 -1.12", "O 1.79 -5.13 0.01", "Mo -2.35 1.74 -1.17"]}}, "as_the_other_functionals_relaxed_it": {"rev-vdW-DF2": {"lattice_longer_by_percent": 0.1, "bond_from_its_I_to_Mo_ang": 3.07}, "vdW-DF2": {"lattice_longer_by_percent": 2.7, "binding": "No atom of it is within bonding distance of the surface, and it has no ordinary hydrogen bond.", "distance_from_its_I_to_Mo_ang": 3.87}}, "orbital_levels_from_the_vacuum_eV": {"about": "An empty level within 1.2 eV of the vacuum is left out.", "r²SCAN+rVV10": {"free_adsorbate": {"highest_filled": -6.93, "lowest_empty": -2.03}}}, "runs_below": "They are those on the slab with its adsorbate, and any that ran out of memory. The references' had like inputs, and are left out with their warnings. The first steps were stopped after six on purpose, which the DFT code can call a failure.", "run_times": ["relaxations with a learned potential, and not DFT (77 atoms): 17 s on one shared H100.", "search for poses with the learned potential PET-MAD-S 1.6.0 and D3 (77 atoms): 705 s on 16 vCPUs (AMD EPYC).", "r²SCAN+rVV10 first steps from several poses in the DFT code, 4 runs (77 atoms): 739 to 2,045 s each on 8 vCPUs (AMD EPYC, Intel Xeon).", "r²SCAN+rVV10 relaxation, 3 runs (77 atoms): 597 to 4,973 s each on 8 vCPUs (AMD EPYC, Intel Xeon).", "r²SCAN+rVV10 forces at displaced structures, for vibrations, in the DFT code (77 atoms): 5,571 s on 8 vCPUs (AMD EPYC).", "r²SCAN+rVV10 single point, 3 runs (77 atoms): 372 to 583 s each on 16 vCPUs (AMD EPYC, Intel Xeon).", "run in the DFT code that needed more memory, 3 runs: 131 to 353 s each on 8 vCPUs (AMD EPYC, Intel Xeon).", "rev-vdW-DF2 relaxation, 2 runs (77 atoms): 347 to 823 s each on 8 vCPUs (AMD EPYC, Intel Xeon).", "rev-vdW-DF2 single point, 2 runs (77 atoms): 84 to 92 s each on 16 vCPUs (Intel Xeon).", "vdW-DF2 relaxation, 2 runs (77 atoms): 489 to 969 s each on 16 vCPUs (Intel Xeon).", "vdW-DF2 single point, 2 runs (77 atoms): 128 to 165 s each on 16 vCPUs (Intel Xeon)."]}